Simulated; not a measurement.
{"formula": "K2Nb3O5Cl7", "space_group": "C2/c", "property": "spin–orbit splittings at the band edges", "method": {"name": "r²SCAN with spin–orbit coupling", "program": "dft", "known_error": "In our tests on 11 semiconductors with no atom heavier than tellurium, r²SCAN's split-off energies were typically 5% under the measured ones (in Carrier and Wei, arXiv:cond-mat/0403409), while its gaps are usually too narrow, and its spin splittings have had only one test against measurement (Sakano et al., arXiv:1205.3005)."}, "notes": ["The bands, and so the gap, were made self-consistent with spin–orbit coupling, with no atom moved.", "The crystal has an inversion, which with time reversal keeps every level twofold, so no band's spins are split.", "The remaining notes are on the crystal's structure and ground state.", "The gap in r²SCAN is typically 20 to 30% too narrow, by our tests."], "values": {"r²SCAN_gap_without_the_coupling_eV": 2.83, "r²SCAN_gap_with_the_coupling_eV": 2.81, "valence_top_at": "Γ", "conduction_bottom_at": "Γ", "valence_spin_splitting_meV": 0, "valence_spin_splitting_coefficient_α_eV_Å": 0, "conduction_spin_splitting_meV": 0, "conduction_spin_splitting_coefficient_α_eV_Å": 0}, "structure": {"cell": {"a": 16.934, "b": 8.829, "c": 11.14, "beta": 112.94}, "sites": [["K", "8f", 0.2004, 0.0387, 0.3569], ["Nb", "4e", 0, 0.4626, 0.25], ["Nb", "8f", 0.0029, 0.2124, 0.9741], ["O", "4a", 0, 0, 0], ["O", "8f", 0.0026, 0.286, 0.1229], ["O", "8f", 0.0018, 0.3989, 0.875], ["Cl", "4e", 0, 0.9124, 0.25], ["Cl", "8f", 0.1526, 0.2134, 0.6324], ["Cl", "8f", 0.1526, 0.4272, 0.3411], ["Cl", "8f", 0.1573, 0.207, 0.0491]], "relaxed_in": "r²SCAN", "starting_structure": "a calculated one from the Materials Project"}, "ground_state": {"method": "r²SCAN", "program": "dft", "energy_above_hull_meV_per_atom": 0, "magnetic_order": "none"}, "notes_on_the_results": {"notes": ["Without the coupling, neither edge is a threefold level that lies clear of the other bands, so no split-off energy is given."]}, "run_times": {"this_property": ["r²SCAN+SOC single point with band energies (34 atoms, 15 k-points, with a search for the band edges over many further k-points): 37 s on 16 vCPUs (AMD EPYC)."]}}